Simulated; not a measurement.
{"formula": "BiSCl", "space_group": "Pnma", "property": "the gap in a hybrid made for molecules, with unscreened exchange at long range", "method": {"name": "a long-range corrected hybrid, starting from the crystal as relaxed in r²SCAN+rVV10", "program": "dft", "settings": {"hybrid": "LC-wPBE"}, "run_in": "LC-ωPBE", "as_run": ["The DFT code calculated the crystal as relaxed in r²SCAN+rVV10, with no atom moved, in LC-ωPBE, which has no exact exchange at short range and 100% at long range, on PBE."], "in_general": "CAM-B3LYP (Yanai et al., 2004) and LC-ωPBE (Vydrov and Scuseria, 2006) lack a crystal's screening. Spin–orbit coupling and zero-point motion are left out. Allowing for those, in our tests CAM-B3LYP's gaps were 1 to 3 eV too wide in semiconductors and main-group oxides, and LC-ωPBE's 4 to 5, reaching 5 and 7 with partly filled d shells. CAM-B3LYP was within about 1 eV in alkali halides and alkaline-earth fluorides. The DFT code gives the levels and the moments. Our own scripts find the band edges, taking levels between the k-mesh's points from a like hybrid of shorter range.", "caveats": ["Spin–orbit coupling, which is left out, may narrow this gap. In our tests on 266 insulators with bismuth, pooled over methods from PBE and r²SCAN to hybrids and G₀W₀, it took 0.45 eV off the gap in the median, and up to 1.7."]}, "notes": ["The DFT code calculated the crystal as relaxed in r²SCAN+rVV10, with no atom moved, in LC-ωPBE, which has no exact exchange at short range and 100% at long range, on PBE."], "structure": {"cell": {"a": 7.815, "b": 3.99, "c": 9.898}, "sites": [["Bi", "4c", 0.1394, 0.25, 0.1342], ["S", "4c", 0.3225, 0.25, 0.451], ["Cl", "4c", 0.0175, 0.25, 0.6909]], "relaxed_in": "r²SCAN+rVV10", "starting_structure": "a measured one from the Crystallography Open Database"}, "values": {"band_gap_by_LC-ωPBE_in_eV": 7.04}, "notes_on_the_results": {"notes": ["Band gap (LC-ωPBE): 7.04 eV, indirect, from a point near k = (0, 0.19, 0) to Γ. The least direct gap is 7.15 eV, at Γ. Spin–orbit coupling, which is left out, may narrow this gap. In our tests on 266 insulators with bismuth, pooled over methods from PBE and r²SCAN to hybrids and G₀W₀, it took 0.45 eV off the gap in the median, and up to 1.7. r²SCAN+rVV10's own gap is 2.13 eV, and its least direct gap is 2.22 eV. Here k is in the reciprocal axes of the conventional cell."]}, "run_times": {"this_calculation": ["LC-ωPBE single point (12 atoms, 32 k-points): 40 s on 16 vCPUs (AMD EPYC).", "The DFT code, double-range-separated hybrid single point with band energies (12 atoms, 32 k-points, bands at 2 k-points): 1.7 min on 16 vCPUs (Intel Xeon).", "Together these used 38 vCPU-minutes."]}}